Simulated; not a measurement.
{"formula": "SrBiF7", "space_group": "P2_1/m", "property": "lattice thermal conductivity", "of": {"temperature_K": 300}, "method": {"name": "the phonons' Boltzmann equation with three-phonon, four-phonon and isotope scattering, and wave-like tunnelling between branches, on forces from r²SCAN", "program": "The DFT code, phono3py 4.13 and FourPhonon 1.3, with our own scripts for the force constants", "known_error": "In our test of r²SCAN near 300 K on 7 crystals with such strongly damped phonons, it was typically a factor of 1.4 from the measured value, and mostly too low."}, "notes": ["The crystal is taken as perfectly ordered, and any mixing of its elements on one kind of site, as in a solid solution, would usually lower the conductivity, and greatly if their masses differ widely.", "The conductivity is a mean over directions, for the perfect lattice as it is at 0 K, whether or not that survives to this temperature.", "The force constants were fitted to the forces in 78 randomly displaced supercells, with Born charges found by perturbation theory with r²SCAN.", "The strongest bonds set the cubic forces' share, which says little of a loosely held atom.", "The carriers' medians are weighted by the heat that each mode carries, and that of the free path needn't be the product of the other two. These medians follow whichever modes still carry the heat, so more scattering can raise them.", "Branches are counted from the lowest at each wavevector.", "The phonons' mesh has 441 wavevectors, and a listed mode's share of the heat is that of all its equivalent wavevectors together. The modes nearest Γ also stand for the longer waves that the mesh misses, so their shares, and those of the lowest frequencies, depend on the mesh. The four-phonon rates are sampled at random, so the lifetime and share of a mode that is scattered mostly that way can be far off.", "Tunnelling between branches is in the conductivity, and is left out of the shares of the heat and of the medians.", "An element's sites are numbered in the order in which the structure lists them.", "Wavevectors q are in the reciprocal axes of the conventional cell.", "The vibrations are calculated without spin–orbit coupling, which can shift them with such heavy atoms.", "The remaining notes are on the crystal's structure and ground state.", "The gap of a halide in r²SCAN is typically 25 to 35% too narrow, by our tests."], "caution": "Some of these results are doubtful; see the notes after them.", "values": {"conductivity_W_per_m_K": 0.82, "conductivity_by_axis_W_per_m_K": {"a": 0.76, "b": 0.79, "c": 0.94}, "isotopically_pure_conductivity_W_per_m_K": 0.82, "conductivity_in_100_nm_grains_W_per_m_K": 0.79, "conductivity_by_axis_within_one_100_nm_grain_W_per_m_K": {"a": 0.73, "b": 0.76, "c": 0.89}, "frequency_below_which_heat_is_carried_in_100_nm_grains_cm-1": {"50%": 57, "90%": 290}, "percent_of_heat_by_the_lowest_three_branches_in_100_nm_grains": 45, "lattice_thermal_diffusivity_mm2_per_s": 0.32, "isochoric_heat_capacity_MJ_per_m3_K": 2.58, "heat_carriers": {"median_free_path_nm": 1.8, "median_speed_km_per_s": 1.5, "median_lifetime_ps": 1.3, "percent_of_heat_capacity_that_carries_half_the_heat": 2.3}, "frequency_below_which_heat_is_carried_cm-1": {"50%": 53, "90%": 279}, "percent_of_heat_by_frequency_cm-1": {"0 to 50": 49, "50 to 100": 23, "100 to 150": 9, "150 to 200": 2, "200 to 250": 5, "250 to 300": 5, "300 to 350": 1, "350 to 400": 0, "400 to 450": 1, "450 to 500": 3, "over 500": 3}, "percent_of_heat_by_branch": {"1": 22, "2": 17, "3": 8, "4": 11, "5": 4, "6": 3, "7 to 54": 34}, "modes_that_carry_the_most_heat": [{"branch": 1, "at": "q = (1/9, 0, −1/7)", "equivalent_wavevectors": 2, "frequency_cm-1": 20, "speed_km_per_s": 2.2, "lifetime_ps": 23, "percent_of_heat": 2.9}, {"branch": 2, "at": "q = (0, 1/7, 1/7)", "equivalent_wavevectors": 4, "frequency_cm-1": 23, "speed_km_per_s": 2.5, "lifetime_ps": 6.1, "percent_of_heat": 1.7}, {"branch": 1, "at": "q = (0, 1/7, 0)", "equivalent_wavevectors": 2, "frequency_cm-1": 12, "speed_km_per_s": 1.9, "lifetime_ps": 19, "percent_of_heat": 1.7}, {"branch": 2, "at": "q = (1/9, 0, 1/7)", "equivalent_wavevectors": 2, "frequency_cm-1": 23, "speed_km_per_s": 2.1, "lifetime_ps": 15, "percent_of_heat": 1.6}, {"branch": 2, "at": "q = (1/9, 1/7, 0)", "equivalent_wavevectors": 4, "frequency_cm-1": 23, "speed_km_per_s": 2.4, "lifetime_ps": 4.8, "percent_of_heat": 1.4}, {"branch": 1, "at": "q = (1/9, 0, 0)", "equivalent_wavevectors": 2, "frequency_cm-1": 16, "speed_km_per_s": 2.1, "lifetime_ps": 9.5, "percent_of_heat": 1.3}, {"branch": 1, "at": "q = (1/9, 1/7, −1/7)", "equivalent_wavevectors": 4, "frequency_cm-1": 23, "speed_km_per_s": 2.1, "lifetime_ps": 6.5, "percent_of_heat": 1.3}, {"branch": 4, "at": "q = (1/9, 1/7, −1/7)", "equivalent_wavevectors": 4, "frequency_cm-1": 47, "speed_km_per_s": 3.4, "lifetime_ps": 2.4, "percent_of_heat": 1.2}], "heat_capacity_weighted_anharmonic_linewidth_percent_of_frequency": 6.5, "cubic_forces_at_classical_thermal_displacements_percent_of_harmonic": 17, "four_phonon_percent_of_heat_carrying_phonons_scattering": 24, "tunnelling_percent_of_conductivity": 40}, "structure": {"cell": {"a": 4.922, "b": 7.392, "c": 6.813, "beta": 94.42}, "sites": [["Sr", "2e", 0.0373, 0.25, 0.3135], ["Bi", "2e", 0.4637, 0.25, 0.7824], ["F", "2e", 0.1445, 0.25, 0.9541], ["F", "2e", 0.5956, 0.25, 0.5014], ["F", "2e", 0.6415, 0.25, 0.068], ["F", "4f", 0.1884, 0.0728, 0.6334], ["F", "4f", 0.3121, 0.5202, 0.2051]], "relaxed_in": "r²SCAN", "starting_structure": "a guess, made by putting other elements into another crystal's structure, and relaxing or resizing it with learned potentials"}, "ground_state": {"method": "r²SCAN", "program": "dft", "energy_above_hull_meV_per_atom": 0, "magnetic_order": "none"}, "notes_on_the_results": {"notes": ["The conductivity would be 28% higher without four-phonon scattering, and unchanged in the relaxation-time approximation.", "Our own correction for the longest sound waves, which phono3py's mesh samples poorly, gives 6% of the conductivity.", "The grains' walls are taken to scatter every phonon. The conductivity in grains includes 0.33 W/(m K) of tunnelling, which was calculated again with the walls' scattering added to the modes' widths. The values by axis within one grain include tunnelling.", "Tunnelling isn't calculated again for the mean values without four-phonon scattering and with one isotope of each element, but is held at 0.33 W/(m K).", "By the fitted force constants, the lowest optical mode at Γ is 26 cm⁻¹, with 87% of its kinetic energy on F (38% on F5 and 25% on F3); and the lowest mode of the waves that double the cell, at q = (1/2, 1/2, 1/2), is 37 cm⁻¹, with 61% of its kinetic energy on F (24% on F5 and 16% on F3), 25% on Bi and 14% on Sr. Under 40 cm⁻¹ the fit can be off by tens of cm⁻¹, and can hide a weak instability. A mode can be low because its atoms are heavy, so these shares needn't show which atom is held most loosely.", "At 300 K its phonons are strongly damped. Heat then also shifts their frequencies, which is left out, and can change the value by a third or more.", "A separate calculation of its harmonic spectrum, by frozen waves, found no imaginary mode at its own wavevectors."]}, "run_times": {"this_property": ["Drawing of randomly displaced supercells: 3 s on 4 vCPUs (AMD EPYC).", "r²SCAN single point, 76 runs: from 6 s (54 atoms, 2×2×2 k-mesh) to 22 s (90 atoms, 2×2×2 k-mesh) on 16 vCPUs (AMD EPYC), summing to 15 min.", "r²SCAN single point, 6 runs (54 atoms): from 15 s (4 k-points) to 21 s (6 k-points) on 4 vCPUs (AMD EPYC), summing to 1.8 min.", "r²SCAN DFPT permittivity and Born charges with their ground state (18 atoms, 60 k-points, further k-points of its own for the field's response): 17 s on 16 vCPUs (AMD EPYC).", "phono3py and FourPhonon, phonon Boltzmann transport with three-phonon scattering and randomly sampled four-phonon processes, after a fit of force constants to given forces (18 atoms, 441 three-phonon q-points): 6.2 min on 16 vCPUs (Intel Xeon).", "Together these used 6.0 vCPU-hours."]}}